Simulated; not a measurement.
{"formula": "Li4CdAl3", "space_group": "P-4m2", "property": "Bader charges", "method": {"name": "r²SCAN, with Bader's analysis of the density", "program": "our DFT code", "known_error": "In our tests on over 100 crystals, our DFT code's and VASP's mean charges of an element differed by 0.01 e in the median, and by about 0.3 e at most, in perchlorates, where our DFT code's match a calculation with all the electrons."}, "notes": ["Sites are numbered by element in the order of the structure's list, and are given only where an element's atoms differ by 0.05 e or more.", "A Bader charge is not an oxidation state: in a salt it's usually smaller, and in an alloy it also counts how the atoms share the space.", "Our own script averages the atoms' charges, and gives any maximum of the density on a bond between two like atoms of a non-metal or metalloid to those atoms.", "Electrons between the atoms, as in an electride, count as an atom's unless the density has a maximum there."], "structure": {"cell": {"a": 4.502, "c": 6.453}, "sites": [["Li", "1a", 0, 0, 0], ["Li", "1c", 0.5, 0.5, 0.5], ["Li", "2g", 0, 0.5, 0.251], ["Cd", "1b", 0.5, 0.5, 0], ["Al", "1d", 0, 0, 0.5], ["Al", "2g", 0, 0.5, 0.7446]], "relaxed_in": "r²SCAN", "starting_structure": "a calculated one from the Open Quantum Materials Database"}, "values": {"mean_charges_e": {"Li": 0.85, "Cd": -1.46, "Al": -0.64}, "charges_of_unlike_sites_e": {"Al1": -0.84, "Al2": -0.54}, "mean_basin_volumes_Å3": {"Li": 3.7, "Cd": 33.9, "Al": 27.3}}, "ground_state": {"method": "r²SCAN", "program": "our DFT code", "energy_above_hull_meV_per_atom": 0, "magnetic_order": "none"}, "run_times": {"this_property": ["Our DFT code, r²SCAN single point with Bader charges (8 atoms, 640 k-points): 23 s on 4 vCPUs (Intel Xeon)."]}}